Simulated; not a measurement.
{"formula": "ScZrZn2", "space_group": "P4/mmm", "property": "electric field gradients and quadrupole couplings", "method": {"name": "r²SCAN", "program": "dft", "known_error": "In our tests on 74 crystals, none a known magnet or with a U, 83 quadrupole couplings lay typically 10% from the measured ones, but small ones can be far off, and in four salts with nearly degenerate d orbitals Fe's Mössbauer splittings were mostly 1.6 to 3 times too large."}, "notes": ["The gradients are for atoms at rest. Vzz is the tensor's principal value of largest size. A coupling is the size of eQVzz/h, for the isotope's tabulated quadrupole moment Q (Stone, IAEA, INDC(NDS)-0833, 2021).", "The gradients are those of the magnetic state, whose order, uneven filling of the orbitals or slight distortion can give a site a gradient or an asymmetry that the structure's symmetry forbids. Where it makes a site's atoms differ, the largest is given. An NQR line leaves out the hyperfine field of that order, which would split it."], "caution": "Some of these results are doubtful; see the notes after them.", "values": {"sites": {"Sc": {"Vzz_1e21_V_per_m2": -0.89, "asymmetry": 0.0, "Vzz_axis": "along c", "isotope": "45Sc", "quadrupole_coupling_size_MHz": 4.76, "highest_NQR_line_MHz": 1.02}, "Zr": {"Vzz_1e21_V_per_m2": 1.59, "asymmetry": 0.0, "isotope": "91Zr", "quadrupole_coupling_size_MHz": 6.78, "highest_NQR_line_MHz": 2.03}, "Zn": {"Vzz_1e21_V_per_m2": -0.51, "asymmetry": 0.0, "isotope": "67Zn", "quadrupole_coupling_size_MHz": 1.51, "highest_NQR_line_MHz": 0.452}}}, "structure": {"cell": {"a": 3.295, "c": 6.776}, "sites": [["Sc", "1a", 0, 0, 0], ["Zr", "1b", 0, 0, 0.5], ["Zn", "2h", 0.5, 0.5, 0.243]], "relaxed_in": "r²SCAN", "starting_structure": "a calculated one from the Alexandria database"}, "ground_state": {"method": "r²SCAN", "program": "dft", "energy_above_hull_meV_per_atom": 7, "magnetic_order": "ferromagnetic", "kind_of_order_is_decided_in_this_method": false}, "notes_on_the_results": {"notes": ["At Zr and Zn, a coarser mesh of k-points may change the gradient by up to a quarter, or by 0.04 × 10²¹ V/m² where it is small.", "The remaining notes are on the crystal's structure and ground state.", "The magnetic order is undecided, since the lowest states are too close to rank with confidence. DFT often gives a metal weak moments that the real one lacks, so this one's may not be real."]}, "run_times": {"this_property": ["r²SCAN single point with electric field gradients, 2 runs (4 atoms, spin-polarised): 36 s (5,184 k-points) and 76 s (13,750 k-points) on 16 vCPUs (AMD EPYC)."]}}